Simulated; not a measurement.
{"formula": "C2S7Cl6", "space_group": "P-1", "property": "band gap", "method": {"name": "HSE06, without phonons or spin–orbit coupling, but for the values that name the coupling", "program": "dft", "known_error": ""}, "notes": ["HSE06's band edges were sought on its k-mesh, at points where the ground state's bands lie at or near their edges, and where its own levels pointed to a narrower gap. So a place that symmetry doesn't fix is usually taken from those bands, and is only rough.", "Coordinates of k are in the reciprocal axes of the conventional cell."], "values": {"band_gap_eV": 3.88, "gap_type": "indirect", "valence_top_at": "near k = (0.47, 0.16, −0.23)", "conduction_bottom_at": "near k = (0.04, 0.1, −0.06)", "least_direct_gap_eV": 3.99, "least_direct_gap_at": "near k = (0.16, 0.21, −0.14)", "band_gap_with_spin_orbit_eV": 3.88}, "structure": {"cell": {"a": 5.657, "b": 10.937, "c": 12.484, "alpha": 104.69, "beta": 92.77, "gamma": 96.21}, "sites": [["C", "2i", 0.011, 0.034, 0.3197], ["C", "2i", 0.4294, 0.4568, 0.6744], ["S", "2i", 0.0756, 0.0112, 0.8297], ["S", "2i", 0.09, 0.1356, 0.1193], ["S", "2i", 0.1505, 0.7327, 0.8703], ["S", "2i", 0.2128, 0.729, 0.1357], ["S", "2i", 0.2771, 0.5418, 0.114], ["S", "2i", 0.3751, 0.7929, 0.0128], ["S", "2i", 0.3872, 0.4547, 0.8189], ["Cl", "2i", 0.0895, 0.8195, 0.6108], ["Cl", "2i", 0.1362, 0.0942, 0.6358], ["Cl", "2i", 0.1342, 0.4575, 0.6196], ["Cl", "2i", 0.3241, 0.0472, 0.3487], ["Cl", "2i", 0.3878, 0.4048, 0.3355], ["Cl", "2i", 0.45, 0.6805, 0.4008]], "relaxed_in": "r²SCAN+rVV10", "starting_structure": "a measured one from the Crystallography Open Database"}, "ground_state": {"method": "r²SCAN+rVV10", "program": "dft", "energy_above_hull_meV_per_atom": 96, "band_gap_eV": 3.0, "magnetic_order": "none"}, "notes_on_the_results": {"notes": ["Spin–orbit coupling doesn't change the gap in r²SCAN on this structure, and so is taken not to change HSE06's."]}, "run_times": {"this_property": ["HSE06 single point with band energies (30 atoms, 12 k-points, bands at 7 k-points): 30 s on 32 vCPUs (AMD EPYC).", "r²SCAN single point, 2 runs (30 atoms): 8 s (16 k-points) and 16 s (60 k-points) on 16 vCPUs (AMD EPYC).", "r²SCAN single point with band energies, 3 runs (30 atoms, 16 k-points): from 9 s (bands at 15 k-points) to 30 s (bands at 86 k-points) on 16 vCPUs (AMD EPYC), summing to 57 s.", "r²SCAN+SOC single point with band energies (30 atoms, 16 k-points, with a search for the band edges over many further k-points): 32 s on 16 vCPUs (AMD EPYC).", "Together these used 46 vCPU-minutes.", "Of these, the runs added for a study of the band edges with spin–orbit coupling (methods run: r²SCAN, r²SCAN+SOC) used 30 vCPU-minutes.", "A calculation may also rest on runs that weren't added for it."]}}